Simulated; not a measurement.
{"material": "amorphous SiO₂/largely crystalline HfO₂ with an oxide layer of 75% B and 25% Sm", "family": "dipole layers between amorphous silica and largely crystalline hafnia", "design": {"dopant": "Sm", "codopant": "B", "share": 75}, "added_cations_1e14_per_cm2": {"B": 5.44, "Sm": 1.81}, "method": "Learned potentials made this structure. NEP89 quenched the two films, and PET-MAD relaxed them, and then, with every mass set to 25 u, melted the middle of the stack at 5000 K, held it at 3200 K for 4.5 ps, cooled it to 1400 K in 9 ps and then to 100 K, and relaxed it. r²SCAN in our DFT code at 500 eV (PAW, Γ point, dipole correction) then relaxed it for up to 12 steps, towards 0.12 eV/Å. Atoms tagged 0 stayed where the potentials put them, and those tagged 2 moved as one body. The undoped stacks' and crystalline oxides' values were calculated beforehand in our DFT code, with the same PAW files. A threshold shift is the vacuum step of a blank, which is the same stack with a layer of HfO₂, less this stack's. The learned potential is poor for open 4f shells, so it melted Y in place of Sm, and only the DFT relaxation tells the two apart. There Sm is trivalent, with its 4f electrons held in the core, so their levels are left out of the gap.", "check_against_measurements": "This method missed its check: for six elements, differences between mean shifts were 0.32 V off, where 0.25 was allowed and predicting no change gives 0.44. That supports a large change's direction, and not its size. The other quantities are unchecked. No measured shift was compared for B. No measured shift was compared for Sm.", "limits": "There is no silicon channel, gate metal or fixed charge, and the layer was put at the interface by hand. The potentials have no explicit long-range electrostatics. PET-MAD's energies favour large dipoles more than r²SCAN's do, so it probably exaggerates differences between layers. The slab's free faces can set its gap. The melt's height is fixed by an assumed volume for each oxide, which the added thickness mostly repeats.", "note": "This is one small glass. Its step scatters from glass to glass by 0.6 to 1.2 V, depending on the layer, so only the mean of many is a prediction. A state's shares are as our DFT code divides it among the atoms, and another division would give other shares.", "caution": "Some of these results are doubtful; see the notes after them.", "zero_of_the_shifts": "The blank only adds HfO₂ to HfO₂, which should shift nothing, yet its vacuum step lies 0.26 ± 0.05 V from that of the stack with no layer, for an unknown cause. So the zero of these shifts is unsure by about that much, and those from the blank were mostly more negative than the measured ones. This layer's mean shift is negative from the blank and positive from the stack with no layer, so the calculation doesn't show which way it moves a threshold.", "threshold_shift_of_all_cells_V": {"mean": -0.208, "standard_error": 0.078, "cells": 127, "mean_from_the_stack_with_no_layer": 0.052}, "r2SCAN": {"vacuum_step_hafnia_less_silica_eV": -2.0, "slab_gap_eV": 4.116, "highest_filled_state_shares": {"O": 0.95, "Si": 0.03, "Hf": 0.0, "B": 0.01, "Sm": 0.01}, "lowest_empty_state_shares": {"O": 0.39, "Si": 0.0, "Hf": 0.61, "B": 0.0, "Sm": 0.0}, "threshold_shift_V": 0.704, "largest_force_left_eV_per_angstrom": 0.116, "dopants": {"B": {"effective_coordination_number": 2.97, "oxygen_bond_angstrom": 1.368, "share_of_its_oxygens_on_Si": 0.24, "share_of_its_oxygens_on_Hf": 0.65}, "Sm": {"effective_coordination_number": 4.85, "oxygen_bond_angstrom": 2.32, "share_of_its_oxygens_on_Si": 0.4, "share_of_its_oxygens_on_Hf": 0.4}}, "Si_O_Si_bridges": 44, "oxygens_on_one_Si": 8, "O_O_bonds": 0}, "structure_from_the_learned_potentials": {"cell_angstrom": [10.5, 10.5, 29.0], "elements": "O O Si O O O O Si O O O Si O O O Si O Si Si O O O O O O O Si O Si Si O O O Si O O Si O Si O Si O O O O Si O O Si O Si O O O O Si O O Si O O Si Si O O Si Si O Si Si O O O O Hf O O O O O O O O O Hf Hf O Hf Hf O O Hf O Hf O O O Hf O Hf Hf O O O O O O Hf Hf O O O Hf Hf O O Hf O Hf O O Hf O O O Hf O O O O Hf Hf O Hf O O O Hf O O O O Hf Hf O O B O O O O B O O O B O B Sm O B O Sm B", "tags": "10001001100001100100101100100110101011111001100111110011100001001111001122121112221222121112211211212121222122111212121122221221111222112111212111111111111111111111", "positions_angstrom": [[6.351, 9.027, 9.893], [10.329, 9.98, 5.51], [3.38, 1.358, 6.213], [6.757, 5.049, 8.407], [0.48, 9.184, 10.116], [6.169, 8.656, 5.71], [4.841, 9.188, 7.892], [3.515, 9.048, 11.93], [5.111, 5.174, 12.859], [3.032, 5.545, 5.285], [8.821, 7.913, 5.586], [7.364, 7.682, 6.253], [7.902, 3.769, 6.438], [8.395, 7.665, 10.346], [3.249, 1.817, 10.384], [0.332, 0.782, 6.328], [10.494, 8.426, 7.618], [4.263, 2.048, 9.174], [10.331, 9.633, 8.708], [9.469, 2.91, 8.434], [9.214, 3.974, 10.728], [4.723, 3.605, 9.034], [5.44, 5.946, 10.458], [5.392, 0.89, 9.39], [10.488, 4.592, 6.73], [1.016, 7.548, 5.319], [10.31, 3.446, 9.704], [3.54, 8.05, 5.947], [9.413, 3.357, 6.874], [5.523, 6.505, 11.993], [8.04, 1.545, 11.44], [0.295, 0.471, 7.932], [0.668, 2.299, 10.466], [10.304, 8.426, 5.988], [4.232, 7.55, 12.262], [1.853, 0.997, 5.893], [0.615, 8.212, 11.445], [6.939, 7.22, 12.414], [3.298, 1.125, 13.51], [1.976, 1.527, 12.617], [2.074, 2.462, 11.269], [9.912, 2.078, 6.006], [6.963, 6.157, 5.95], [6.669, 3.682, 10.824], [0.827, 4.606, 9.19], [3.625, 4.202, 6.051], [1.872, 6.428, 7.45], [1.022, 6.691, 11.25], [7.739, 8.603, 9.211], [3.848, 9.393, 10.381], [5.903, 4.56, 9.698], [1.929, 8.878, 12.214], [3.558, 1.579, 7.82], [3.666, 2.724, 5.362], [4.343, 2.409, 13.383], [5.056, 9.798, 9.373], [4.002, 10.269, 12.898], [4.324, 0.111, 5.746], [2.386, 6.914, 5.967], [5.187, 4.408, 6.419], [7.48, 7.823, 7.853], [8.182, 8.199, 11.878], [4.714, 9.126, 6.291], [2.556, 3.998, 7.275], [7.68, 9.738, 12.038], [8.047, 3.196, 11.562], [4.815, 3.906, 13.865], [2.799, 0.88, 15.02], [6.7, 4.818, 6.796], [1.29, 4.928, 7.686], [9.741, 8.233, 12.397], [8.728, 9.853, 8.947], [6.355, 5.771, 23.651], [1.105, 8.525, 21.89], [2.886, 3.828, 18.229], [1.096, 5.797, 21.699], [2.636, 8.007, 16.422], [1.556, 2.206, 18.51], [9.899, 4.611, 20.059], [4.608, 8.526, 21.878], [4.607, 0.551, 21.693], [6.355, 0.52, 23.646], [6.154, 3.682, 14.701], [2.852, 5.772, 23.645], [9.857, 9.644, 22.188], [8.103, 1.808, 23.283], [2.868, 4.77, 20.058], [8.104, 7.056, 23.28], [0.891, 0.546, 19.608], [4.258, 2.57, 19.033], [6.575, 7.227, 19.913], [4.605, 1.809, 23.277], [4.603, 3.275, 21.888], [4.764, 0.732, 19.564], [6.277, 4.749, 20.042], [9.854, 8.209, 23.715], [8.119, 4.117, 18.218], [8.15, 0.234, 19.326], [6.352, 8.212, 23.702], [4.657, 6.228, 19.62], [4.604, 7.061, 23.272], [8.177, 8.662, 16.056], [6.352, 2.962, 23.712], [6.633, 1.674, 19.422], [1.1, 3.272, 21.887], [9.852, 5.767, 23.651], [8.11, 8.521, 21.89], [3.093, 8.958, 18.184], [9.85, 4.391, 22.18], [9.851, 2.96, 23.708], [4.956, 8.07, 18.626], [9.849, 7.099, 19.449], [8.201, 5.957, 19.425], [2.851, 4.393, 22.18], [7.323, 8.887, 18.262], [2.858, 8.211, 23.701], [1.45, 1.288, 16.439], [9.858, 0.519, 23.659], [10.008, 3.359, 18.321], [2.673, 7.245, 19.296], [2.852, 2.961, 23.707], [2.858, 9.644, 22.176], [8.11, 0.546, 21.702], [4.606, 5.796, 21.695], [1.057, 4.842, 18.078], [1.103, 1.808, 23.279], [2.859, 0.52, 23.644], [8.59, 0.551, 17.479], [7.74, 1.956, 15.281], [6.239, 9.695, 20.033], [6.168, 3.413, 18.461], [6.354, 4.393, 22.182], [8.101, 3.268, 21.888], [1.101, 7.058, 23.279], [9.867, 9.802, 20.037], [9.709, 1.767, 19.508], [8.102, 5.796, 21.698], [0.991, 6.109, 19.661], [1.227, 3.944, 14.297], [2.851, 10.095, 20.013], [1.1, 0.55, 21.698], [1.417, 10.2, 17.795], [6.361, 9.644, 22.177], [8.628, 0.057, 15.592], [2.523, 3.237, 16.251], [0.029, 0.432, 15.371], [7.834, 8.036, 17.222], [4.618, 4.97, 18.025], [8.888, 0.637, 13.484], [2.422, 3.965, 11.619], [5.96, 2.547, 16.72], [6.274, 8.43, 19.177], [7.91, 6.736, 17.546], [1.463, 6.912, 14.501], [10.381, 2.716, 16.467], [8.217, 0.49, 12.318], [3.472, 4.585, 14.564], [6.629, 2.697, 15.557], [2.149, 5.684, 12.718], [8.366, 3.631, 13.059], [2.337, 3.9, 15.051], [4.314, 10.463, 17.85], [9.772, 2.656, 14.255], [2.019, 7.477, 15.456]]}, "structure_after_r2SCAN": {"cell_angstrom": [10.5, 10.5, 29.0], "elements": "O O Si O O O O Si O O O Si O O O Si O Si Si O O O O O O O Si O Si Si O O O Si O O Si O Si O Si O O O O Si O O Si O Si O O O O Si O O Si O O Si Si O O Si Si O Si Si O O O O Hf O O O O O O O O O Hf Hf O Hf Hf O O Hf O Hf O O O Hf O Hf Hf O O O O O O Hf Hf O O O Hf Hf O O Hf O Hf O O Hf O O O Hf O O O O Hf Hf O Hf O O O Hf O O O O Hf Hf O O B O O O O B O O O B O B Sm O B O Sm B", "tags": "10001001100001100100101100100110101011111001100111110011100001001111001122121112221222121112211211212121222122111212121122221221111222112111212111111111111111111111", "positions_angstrom": [[6.358, 9.043, 9.9], [10.329, 9.98, 5.51], [3.38, 1.358, 6.213], [6.757, 5.049, 8.407], [0.503, 9.219, 10.113], [6.169, 8.656, 5.71], [4.841, 9.188, 7.892], [3.54, 9.153, 11.965], [5.08, 5.271, 12.858], [3.032, 5.545, 5.285], [8.821, 7.913, 5.586], [7.364, 7.682, 6.253], [7.902, 3.769, 6.438], [8.41, 7.694, 10.354], [3.253, 1.858, 10.406], [0.332, 0.782, 6.328], [10.494, 8.426, 7.618], [4.256, 2.054, 9.176], [10.331, 9.633, 8.708], [9.469, 2.91, 8.434], [9.21, 3.994, 10.72], [4.723, 3.605, 9.034], [5.458, 5.973, 10.459], [5.403, 0.913, 9.379], [10.488, 4.592, 6.73], [1.016, 7.548, 5.319], [10.307, 3.455, 9.702], [3.54, 8.05, 5.947], [9.413, 3.357, 6.874], [5.565, 6.578, 11.976], [8.083, 1.593, 11.533], [0.295, 0.471, 7.932], [0.668, 2.324, 10.488], [10.304, 8.426, 5.988], [4.307, 7.664, 12.258], [1.853, 0.997, 5.893], [0.648, 8.248, 11.429], [6.984, 7.256, 12.422], [3.278, 1.26, 13.588], [1.967, 1.622, 12.665], [2.076, 2.516, 11.283], [9.912, 2.078, 6.006], [6.963, 6.157, 5.95], [6.661, 3.696, 10.832], [0.829, 4.609, 9.19], [3.625, 4.202, 6.051], [1.872, 6.428, 7.45], [1.056, 6.731, 11.223], [7.742, 8.61, 9.208], [3.871, 9.491, 10.418], [5.899, 4.568, 9.697], [1.961, 8.9, 12.22], [3.558, 1.579, 7.82], [3.666, 2.724, 5.362], [4.357, 2.515, 13.41], [5.07, 9.821, 9.366], [3.949, 10.36, 12.999], [4.324, 0.111, 5.746], [2.386, 6.914, 5.967], [5.187, 4.408, 6.419], [7.48, 7.823, 7.853], [8.229, 8.24, 11.886], [4.714, 9.126, 6.291], [2.556, 3.998, 7.275], [7.746, 9.78, 12.065], [8.047, 3.244, 11.578], [4.859, 4.0, 13.889], [2.784, 1.155, 15.121], [6.7, 4.818, 6.796], [1.29, 4.928, 7.686], [9.788, 8.26, 12.395], [8.73, 9.858, 8.945], [6.382, 6.179, 23.866], [1.132, 8.933, 22.106], [2.914, 4.184, 18.433], [1.124, 6.205, 21.914], [2.803, 8.417, 16.574], [1.59, 2.572, 18.729], [9.946, 4.977, 20.275], [4.636, 8.935, 22.094], [4.635, 0.96, 21.909], [6.383, 0.929, 23.862], [6.216, 3.805, 14.686], [2.88, 6.18, 23.86], [9.885, 10.053, 22.403], [8.131, 2.216, 23.499], [2.893, 5.14, 20.264], [8.131, 7.464, 23.496], [0.923, 0.921, 19.811], [4.305, 2.943, 19.232], [6.602, 7.601, 20.148], [4.632, 2.217, 23.493], [4.631, 3.683, 22.104], [4.799, 1.11, 19.77], [6.303, 5.119, 20.25], [9.882, 8.617, 23.931], [8.163, 4.48, 18.448], [8.188, 0.594, 19.5], [6.38, 8.62, 23.918], [4.684, 6.596, 19.828], [4.632, 7.47, 23.488], [8.185, 8.943, 16.27], [6.38, 3.37, 23.927], [6.67, 2.033, 19.562], [1.128, 3.68, 22.103], [9.879, 6.176, 23.866], [8.138, 8.93, 22.106], [3.133, 9.331, 18.384], [9.878, 4.799, 22.396], [9.879, 3.368, 23.924], [4.975, 8.45, 18.869], [9.87, 7.461, 19.65], [8.227, 6.315, 19.651], [2.879, 4.801, 22.396], [7.333, 9.239, 18.471], [2.886, 8.619, 23.917], [1.48, 1.611, 16.61], [9.886, 0.927, 23.875], [10.052, 3.719, 18.493], [2.685, 7.623, 19.495], [2.88, 3.369, 23.923], [2.885, 10.052, 22.392], [8.138, 0.954, 21.918], [4.633, 6.204, 21.911], [1.093, 5.202, 18.276], [1.13, 2.216, 23.495], [2.887, 0.928, 23.86], [8.659, 0.845, 17.66], [7.8, 2.189, 15.454], [6.269, 10.071, 20.251], [6.21, 3.795, 18.643], [6.382, 4.801, 22.398], [8.129, 3.676, 22.103], [1.129, 7.466, 23.495], [9.902, 10.189, 20.256], [9.735, 2.13, 19.679], [8.13, 6.204, 21.914], [1.013, 6.471, 19.863], [1.345, 4.138, 14.44], [2.887, 10.477, 20.222], [1.128, 0.958, 21.914], [1.446, 10.559, 17.997], [6.389, 10.052, 22.392], [8.661, 0.313, 15.771], [2.575, 3.524, 16.463], [0.058, 0.759, 15.526], [7.826, 8.362, 17.448], [4.636, 5.344, 18.231], [8.804, 0.699, 13.637], [2.405, 4.02, 11.644], [6.085, 3.007, 16.869], [6.3, 8.801, 19.411], [7.879, 7.06, 17.782], [1.82, 7.115, 14.677], [10.422, 3.03, 16.662], [8.226, 0.537, 12.419], [3.608, 4.683, 14.702], [6.706, 2.974, 15.671], [2.319, 5.84, 12.739], [8.347, 3.749, 13.058], [2.444, 4.098, 15.207], [4.348, 10.843, 18.056], [9.854, 2.851, 14.302], [2.295, 7.774, 15.61]]}, "notes_on_the_results": {"known_limit": "Where our DFT code holds a lanthanide's 4f shell in the core, it uses pslibrary's PAW files with an added f projector. That projector was set by agreement with VASP, so a repeat in VASP isn't wholly independent. "}, "run_times": ["melt and quench of 2 cells with the learned potential PET-MAD, 64 runs (164 atoms): 2,184 to 7,458 s each on 4 vCPUs (AMD EPYC, Intel Xeon).", "r²SCAN relaxation in our DFT code, 128 runs (164 atoms): 127 to 865 s each on 16 vCPUs (AMD EPYC, Intel Xeon).", "HSE06 single point in our DFT code, 4 runs (164 atoms): 640 to 742 s each on 16 vCPUs (AMD EPYC, Intel Xeon)."]}